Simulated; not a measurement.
{"formula": "CePt2", "space_group": "Fd-3m", "property": "magnetic ground state among collinear orders", "method": {"name": "r²SCAN", "program": "dft", "known_error": "On compounds of Ce, Yb and the actinides in our tests, it told rightly whether a magnet has a net moment or is an antiferromagnet in 29 of 41, and gave moments to 30 of 43 that have no magnetic order."}, "notes": ["The moments are spins alone, and a site's is that within a sphere whose radius is about 0.4 of its atom's shortest bond.", "The values with spin–orbit coupling rest on a further run, with no atom moved and the spins started along c. All the others leave it out. A small change in Ce's spin doesn't show that the coupling matters little.", "The polarisation is averaged over about 0.1 eV.", "r²SCAN leaves the 4f electron of trivalent Ce at the Fermi level, which can make an insulator a metal. A partly filled 4f shell has several states in r²SCAN, and a calculation can end in one that is up to 0.1 eV per atom above the lowest.", "r²SCAN can give a metal moments that are too large, or that the real one lacks, and can choose the wrong order.", "The moment on Ce is the spin alone, without the orbital moment, which opposes the spin and is usually larger."], "caution": "Some of these results are doubtful; see the notes after them.", "structure": {"origin_choice": 2, "cell": {"a": 7.761}, "sites": [["Ce", "8a", 0.125, 0.125, 0.125], ["Pt", "16d", 0.5, 0.5, 0.5]], "relaxed_in": "r²SCAN", "starting_structure": "a calculated one from the Materials Project"}, "values": {"magnetic_order": "ferromagnetic", "kind_of_order_is_decided_in_this_method": true, "net_moment_μB_per_formula_unit": 1.01, "magnetisation_T": 0.2, "site_moments_μB": {"Ce": 1.01, "Pt": -0.05}, "spin_polarisation_at_fermi_level_percent": 31, "with_spin_orbit": {"sizes_of_spin_moments_μB": {"Ce": 1.01}, "net_spin_moment_μB_per_formula_unit": 1.05}, "without_it_on_the_same_k_points": {"sizes_of_spin_moments_μB": {"Ce": 1.04}, "net_spin_moment_μB_per_formula_unit": 1.08}, "list_of_orders": [{"order": "parallel spins", "energy_meV_per_magnetic_atom": 0}, {"order": "spins opposed in 1/4 of the Ce–Ce pairs at 3.36 Å and half at 5.49 Å", "energy_meV_per_magnetic_atom": 7.3}, {"order": "spins opposed in half of the Ce–Ce pairs at 3.36 Å and 2/3 at 5.49 Å", "energy_meV_per_magnetic_atom": 12.8}, {"order": "spins opposed in 3/4 of the Ce–Ce pairs at 3.36 Å and half at 5.49 Å", "energy_meV_per_magnetic_atom": 15.7}, {"order": "spins opposed in all of the Ce–Ce pairs at 3.36 Å and none at 5.49 Å", "energy_meV_per_magnetic_atom": 24}]}, "ground_state": {"method": "r²SCAN", "program": "dft", "energy_above_hull_meV_per_atom": 0}, "notes_on_the_results": {"notes": ["By their coarse meshes of k-points, the list's energies can be several meV off.", "This is the lowest state found from seven collinear starts. The list's distances and energies, per Ce, are from rougher runs with fewer k-points, on the structure relaxed from parallel spins. With the full k-points, and relaxed only where that promised a gain, the best other state lies 8.2 meV per Ce higher. The list leaves out further states, from +53 up.", "Spin–orbit coupling takes the ground state's density of states at the Fermi level from 0.45 to 0.65 per eV per atom. So large a change may come from a sharp peak, and is then unreliable."]}}